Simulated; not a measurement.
{"series": "Wet etching by water, with no further water molecules: Si(OH)₃ bound to another Si through O", "what_changes": "the group that leaves", "about": "These values are gathered from the members' own records, and the series may have further members that aren't given here. A pair of members is compared in the methods that have both. The methods disagree on it if two put it in opposite orders, each by more than any stated margin, and it's otherwise too close to tell if one is within that margin. Signs are counted likewise. A percentage is null where the mean size is within the margin. Agreement between methods doesn't show that they're right.", "quantities": [{"quantity": "the free-energy barrier at 25 °C, in kJ/mol, as the largest rise from the separate reactants, their complex or an intermediate", "methods_and_checks": ["Each cluster is a free molecule, whose name gives the bond that breaks after a dash, or as atoms 1 and 2 of its SMILES, and one step's rate isn't a film's etch rate. The functionals' values are def2-TZVPD single points by PySCF 2.15.1, in SMD water unless another continuum is named, on B3LYP-D4's structures, which a learned potential proposed, and with B3LYP-D4's vibrations. Any CCSD(T) is Psi4 1.11's DLPNO, with MP2's correction to the basis limit and ωB97M-V's solvation. The separate reactants are the cluster alone, and the etchant with its waters, each at 1 mol/L but for water, which is pure. Every method's barrier is along the path whose top is the lowest found by ωB97M-V, though it may start from a minimum beside that path, and every method's highest free energy is on that same path, which needn't be the lowest by the other methods. These calculations missed their check against measurements. ωB97M-V's barriers are 13 kJ/mol (17%) off on average for molecules in water, and order 49 of 53 clearly different pairs rightly, but its differences are about as far off as the measured ones are large. Against films' etch rates it's 27 kJ/mol (30%) off for Si, Ge and their compounds, and 44 (54%) too low for metals' oxides. It orders only 24 of 35 clear pairs of films rightly, and wrongly makes nitride faster than silica in dilute HF, and Ge slower than Si in H₂O₂."], "members": [{"member": "Si(OH)₃–OSiH₃", "note": "Associative.", "ωB97M-V": 143.0, "PBE0-D3(BJ)": 139.4, "r²SCAN-D4": 133.9, "LC-ωPBE-D3(BJ)": 142.9, "CCSD(T)": 152.6, "ωB97M-V in C-PCM": 142.0}, {"member": "Si(OH)₃–OSi(OH)₃", "note": "Associative.", "ωB97M-V": 135.2, "PBE0-D3(BJ)": 134.2, "r²SCAN-D4": 129.6, "LC-ωPBE-D3(BJ)": 138.6, "CCSD(T)": 143.8, "ωB97M-V in C-PCM": 138.5}], "agreement": {"margin": 4.0, "all methods": {"on_each_member's_sign": {"agree": 2, "disagree": 0}, "on_each_pair's_order": {"agree": 0, "disagree": 0, "too_close_to_tell": 1}}, "PBE0-D3(BJ) against ωB97M-V": {"on_each_member's_sign": {"agree": 2, "disagree": 0}, "on_each_pair's_order": {"agree": 1, "disagree": 0}, "mean_difference": -2.3, "mean_absolute_difference_as_percent_of_the_mean_size": 1.7, "mean_absolute_difference_in_changes_between_members_as_percent_of_their_mean_size": 33.3}, "r²SCAN-D4 against ωB97M-V": {"on_each_member's_sign": {"agree": 2, "disagree": 0}, "on_each_pair's_order": {"agree": 1, "disagree": 0}, "mean_difference": -7.35, "mean_absolute_difference_as_percent_of_the_mean_size": 5.3, "mean_absolute_difference_in_changes_between_members_as_percent_of_their_mean_size": 44.9}, "LC-ωPBE-D3(BJ) against ωB97M-V": {"on_each_member's_sign": {"agree": 2, "disagree": 0}, "on_each_pair's_order": {"agree": 1, "disagree": 0}, "mean_difference": 1.65, "mean_absolute_difference_as_percent_of_the_mean_size": 1.3, "mean_absolute_difference_in_changes_between_members_as_percent_of_their_mean_size": 44.9}, "CCSD(T) against ωB97M-V": {"on_each_member's_sign": {"agree": 2, "disagree": 0}, "on_each_pair's_order": {"agree": 1, "disagree": 0}, "mean_difference": 9.1, "mean_absolute_difference_as_percent_of_the_mean_size": 6.5, "mean_absolute_difference_in_changes_between_members_as_percent_of_their_mean_size": 12.8}, "ωB97M-V in C-PCM against ωB97M-V": {"on_each_member's_sign": {"agree": 2, "disagree": 0}, "on_each_pair's_order": {"agree": 0, "disagree": 0, "too_close_to_tell": 1}, "mean_difference": 1.15, "mean_absolute_difference_as_percent_of_the_mean_size": 1.5, "mean_absolute_difference_in_changes_between_members_as_percent_of_their_mean_size": 55.1}}}, {"quantity": "the path's highest free energy above the separate reactants at 25 °C, in kJ/mol", "methods_and_checks": ["Each cluster is a free molecule, whose name gives the bond that breaks after a dash, or as atoms 1 and 2 of its SMILES, and one step's rate isn't a film's etch rate. The functionals' values are def2-TZVPD single points by PySCF 2.15.1, in SMD water unless another continuum is named, on B3LYP-D4's structures, which a learned potential proposed, and with B3LYP-D4's vibrations. Any CCSD(T) is Psi4 1.11's DLPNO, with MP2's correction to the basis limit and ωB97M-V's solvation. The separate reactants are the cluster alone, and the etchant with its waters, each at 1 mol/L but for water, which is pure. Every method's barrier is along the path whose top is the lowest found by ωB97M-V, though it may start from a minimum beside that path, and every method's highest free energy is on that same path, which needn't be the lowest by the other methods. These calculations missed their check against measurements. ωB97M-V's barriers are 13 kJ/mol (17%) off on average for molecules in water, and order 49 of 53 clearly different pairs rightly, but its differences are about as far off as the measured ones are large. Against films' etch rates it's 27 kJ/mol (30%) off for Si, Ge and their compounds, and 44 (54%) too low for metals' oxides. It orders only 24 of 35 clear pairs of films rightly, and wrongly makes nitride faster than silica in dilute HF, and Ge slower than Si in H₂O₂."], "members": [{"member": "Si(OH)₃–OSiH₃", "ωB97M-V": 143.0, "PBE0-D3(BJ)": 139.4, "r²SCAN-D4": 133.9, "LC-ωPBE-D3(BJ)": 142.9, "CCSD(T)": 152.6, "ωB97M-V in C-PCM": 142.0}, {"member": "Si(OH)₃–OSi(OH)₃", "ωB97M-V": 135.2, "PBE0-D3(BJ)": 133.5, "r²SCAN-D4": 128.6, "LC-ωPBE-D3(BJ)": 138.6, "CCSD(T)": 143.8, "ωB97M-V in C-PCM": 138.5}], "agreement": {"margin": 4.0, "all methods": {"on_each_member's_sign": {"agree": 2, "disagree": 0}, "on_each_pair's_order": {"agree": 0, "disagree": 0, "too_close_to_tell": 1}}, "PBE0-D3(BJ) against ωB97M-V": {"on_each_member's_sign": {"agree": 2, "disagree": 0}, "on_each_pair's_order": {"agree": 1, "disagree": 0}, "mean_difference": -2.65, "mean_absolute_difference_as_percent_of_the_mean_size": 1.9, "mean_absolute_difference_in_changes_between_members_as_percent_of_their_mean_size": 24.4}, "r²SCAN-D4 against ωB97M-V": {"on_each_member's_sign": {"agree": 2, "disagree": 0}, "on_each_pair's_order": {"agree": 1, "disagree": 0}, "mean_difference": -7.85, "mean_absolute_difference_as_percent_of_the_mean_size": 5.6, "mean_absolute_difference_in_changes_between_members_as_percent_of_their_mean_size": 32.1}, "LC-ωPBE-D3(BJ) against ωB97M-V": {"on_each_member's_sign": {"agree": 2, "disagree": 0}, "on_each_pair's_order": {"agree": 1, "disagree": 0}, "mean_difference": 1.65, "mean_absolute_difference_as_percent_of_the_mean_size": 1.3, "mean_absolute_difference_in_changes_between_members_as_percent_of_their_mean_size": 44.9}, "CCSD(T) against ωB97M-V": {"on_each_member's_sign": {"agree": 2, "disagree": 0}, "on_each_pair's_order": {"agree": 1, "disagree": 0}, "mean_difference": 9.1, "mean_absolute_difference_as_percent_of_the_mean_size": 6.5, "mean_absolute_difference_in_changes_between_members_as_percent_of_their_mean_size": 12.8}, "ωB97M-V in C-PCM against ωB97M-V": {"on_each_member's_sign": {"agree": 2, "disagree": 0}, "on_each_pair's_order": {"agree": 0, "disagree": 0, "too_close_to_tell": 1}, "mean_difference": 1.15, "mean_absolute_difference_as_percent_of_the_mean_size": 1.5, "mean_absolute_difference_in_changes_between_members_as_percent_of_their_mean_size": 55.1}}}, {"quantity": "the free energy of the whole reaction with the neutral reagent, between separate molecules with no explicit water at 25 °C, in kJ/mol", "methods_and_checks": ["Each cluster is a free molecule, whose name gives the bond that breaks after a dash, or as atoms 1 and 2 of its SMILES, and one step's rate isn't a film's etch rate. The functionals' values are def2-TZVPD single points by PySCF 2.15.1, in SMD water unless another continuum is named, on B3LYP-D4's structures, which a learned potential proposed, and with B3LYP-D4's vibrations. Any CCSD(T) is Psi4 1.11's DLPNO, with MP2's correction to the basis limit and ωB97M-V's solvation. The separate reactants are the cluster alone, and the etchant with its waters, each at 1 mol/L but for water, which is pure.", "Against eight measured equilibria, ωB97M-V's net reactions are 28 kJ/mol (109%) too favourable for the four in which HF replaces a borate's OH, and 6 (47%) off on average for the rest."], "members": [{"member": "Si(OH)₃–OSiH₃", "ωB97M-V": 4.7, "PBE0-D3(BJ)": 5.0, "r²SCAN-D4": 3.9, "LC-ωPBE-D3(BJ)": 6.6, "CCSD(T)": 7.1, "ωB97M-V in C-PCM": 5.4}, {"member": "Si(OH)₃–OSi(OH)₃", "ωB97M-V": 0.0, "PBE0-D3(BJ)": 0.2, "r²SCAN-D4": -0.7, "LC-ωPBE-D3(BJ)": 1.8, "CCSD(T)": 1.7, "ωB97M-V in C-PCM": 1.0}], "agreement": {"margin": 4.0, "all methods": {"on_each_member's_sign": {"agree": 0, "disagree": 0, "too_close_to_tell": 2}, "on_each_pair's_order": {"agree": 1, "disagree": 0}}, "PBE0-D3(BJ) against ωB97M-V": {"on_each_member's_sign": {"agree": 1, "disagree": 0, "too_close_to_tell": 1}, "on_each_pair's_order": {"agree": 1, "disagree": 0}, "mean_difference": 0.25, "mean_absolute_difference_as_percent_of_the_mean_size": null, "mean_absolute_difference_in_changes_between_members_as_percent_of_their_mean_size": 2.1}, "r²SCAN-D4 against ωB97M-V": {"on_each_member's_sign": {"agree": 0, "disagree": 0, "too_close_to_tell": 2}, "on_each_pair's_order": {"agree": 1, "disagree": 0}, "mean_difference": -0.75, "mean_absolute_difference_as_percent_of_the_mean_size": null, "mean_absolute_difference_in_changes_between_members_as_percent_of_their_mean_size": 2.1}, "LC-ωPBE-D3(BJ) against ωB97M-V": {"on_each_member's_sign": {"agree": 1, "disagree": 0, "too_close_to_tell": 1}, "on_each_pair's_order": {"agree": 1, "disagree": 0}, "mean_difference": 1.85, "mean_absolute_difference_as_percent_of_the_mean_size": null, "mean_absolute_difference_in_changes_between_members_as_percent_of_their_mean_size": 2.1}, "CCSD(T) against ωB97M-V": {"on_each_member's_sign": {"agree": 1, "disagree": 0, "too_close_to_tell": 1}, "on_each_pair's_order": {"agree": 1, "disagree": 0}, "mean_difference": 2.05, "mean_absolute_difference_as_percent_of_the_mean_size": null, "mean_absolute_difference_in_changes_between_members_as_percent_of_their_mean_size": 14.9}, "ωB97M-V in C-PCM against ωB97M-V": {"on_each_member's_sign": {"agree": 1, "disagree": 0, "too_close_to_tell": 1}, "on_each_pair's_order": {"agree": 1, "disagree": 0}, "mean_difference": 0.85, "mean_absolute_difference_as_percent_of_the_mean_size": null, "mean_absolute_difference_in_changes_between_members_as_percent_of_their_mean_size": 6.4}}}]}